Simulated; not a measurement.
{"defect": "interstitial Cl", "stack": "orthorhombic Hf₀.₅Zr₀.₅O₂ between TiN(111) electrodes with 5.6 more O per nm²", "series": ["Interstitial Cl, in a stack of orthorhombic Hf₀.₅Zr₀.₅O₂ between TiN(111) electrodes with 5.6 more O per nm², by its depth", "Interstitials at interface 1, in a stack of orthorhombic Hf₀.₅Zr₀.₅O₂ between TiN(111) electrodes with 5.6 more O per nm², by the element", "Interstitial Cl at the interface, for orthorhombic Hf₀.₅Zr₀.₅O₂ between electrodes, by the electrode"], "model": "The clean cell has 374 atoms and an area of 160 Å², with sides of 15.2 and 10.5 Å. It repeats the electrode and the oxide with no vacuum, so it's a shorted capacitor with two interfaces, whose outer planes of metal are 18.1 Å apart. The electrode is 7 atomic planes of rock-salt TiN(111), ending in Ti. It's strained by +1.6% and +1.3% in the plane, to fit the oxide, which has r²SCAN's lattice. The oxide has 9 O atoms beyond its formula for each interface. Its interior is polarised across the layers, from interface 2 towards interface 1, and its planes of Hf and Zr alternate. From interface 1 to 2, its planes of 12 cations have 20, 24, 25, 24, 24, 24 and 21 O atoms before, between and after them. The oxide's first layer at interface 1 is polarised the other way, which makes a head-to-head wall about 5 Å in, with an extra O atom. The learned potential PET-MAD annealed its faces from 2200 K, with springs that kept the electrode whole and the layers from mixing. r²SCAN took the lowest of 3 such stacks, tried 14 local disturbances on it (none of the last round lowered it by over 0.06 eV), and relaxed its atoms and period. It is one model, and a real interface has many structures. The Zr atoms at the head-to-head wall can trap electrons, which then count in the charge state of a defect beside them.", "method": "Plane-wave PAW DFT, with waves that fade out about a cutoff of 510 eV and end at 561, a shifted 2×2×1 k-mesh and 0.2 eV of Gaussian smearing, extrapolated to none. The meta-GGA r²SCAN relaxed all the atoms. The screened hybrid HSE06, the meta-GGA LAK and the GGA PBEsol are single points on its structures. Each functional's last run had a search for lower electronic states, and a free spin unless a note says otherwise. A hybrid gives the oxide the widest gap of these, and is the least suited to the metal. The learned potential PET-MAD tried it in 14 voids of this region, and relaxed 26 more starts around the best. r²SCAN relaxed 3 of the resulting forms. Before r²SCAN's lowest form was chosen, another learned potential relaxed 64 distortions of the best so far, which gave no new form to try. The lattice is the clean stack's. Every formation energy includes r²SCAN's step to a 4×4×1 mesh, which is +0.01 eV. The oxide's band edges are its bulk's in the same functional, lined up by the potential at its inner atoms. The cell is neutral, so any charge on the defect comes from the electrodes, whose Fermi level sets it. Every value is for this cell's 6.3 × 10¹³ defects per cm², with no correction to a lone defect. Inside the oxide that density favours smaller charges, lowers a positive defect's levels and raises a negative one's. No value has vibrations or temperature.", "known_errors": "Against 10 measured barriers for electrons, in stacks with stoichiometric interfaces, HSE06 was 1.34 eV off on average (42% of their size), mostly too low. That failed our check, as it did no better between like cases than predicting no change. Against 8 measured barriers for electrons, in stacks with oxidised interfaces, HSE06 was 0.80 eV off on average (25% of their size), mostly too low. That failed our check, as it did no better between like cases than predicting no change. A defect's shift of the barrier had the measured sign in 9 of 9 cases in HSE06, as a median over sites, though 7 of those medians were under 0.1 eV. No formation energy or size of a shift was checked. Where this model's barriers differ from a real gate's, a defect inside the oxide can take another charge there, and its energy differs by about its charge times that. In r²SCAN, doubling the cell's area (at one k-point) lowered the formation energies of charged defects inside the oxide by 0.07 to 0.21 eV in HfO₂ (four cases, averaging 3.5% of their mean size) and by 0.4 to 0.5 eV in SiO₂ (three, 23%). It moved two in amorphous Al₂O₃ by −0.1 and +0.7 eV, the second of which had rebuilt the small cell's glass, and two at an interface by up to 0.06 eV. A harder search, from other random starts, agreed within 0.02 eV in 22 of 23 sampled cases, and lowered one O vacancy in a glass by 1.4 eV (23%). Both used only PET-MAD. Further starts from another learned potential lowered 5 of 50 cases by over 0.1 eV, by a median of 0.4 eV (19%) and up to 4.8, and the method says whether this case had those. No search annealed, so a lower form can still be missed, above all in a glass.", "notes": ["In LAK, r²SCAN and PBEsol the oxide's inner atoms hold a little charge at the Fermi level, in the tails of the electrode's states or in states of their own.", "The clean oxide has filled states of its own in its gap, 1.1 eV under the Fermi level in r²SCAN.", "With a free spin HSE06 makes a false magnet of this electrode (0.19 μB on its average atom), so its values here have no spin."], "conventions": "A formation energy exchanges atoms with Cl₂ molecules. Edges and peaks count from the Fermi level, and the near atoms' places from the defect, with z rising through the oxide from interface 1 to 2. The barrier runs from the Fermi level to the oxide's conduction edge. The bands' shift fades towards a far electrode because the two are shorted. The barrier's shift follows that of the bands back to the nearer interface, and a positive one raises the electrode's effective work function. A peak is one in the density of Kohn–Sham states on the oxide's atoms near the defect, between −5 and +2.8 eV, and isn't a charge transition level. An orbital of both spins that lay wholly on those atoms would count as two states.", "formation_energy_eV": {"HSE06": 0.11, "LAK": 0.56, "r²SCAN": 0.03, "PBEsol": -0.16}, "electron_barrier_of_the_clean_interface_eV": {"HSE06": 0.32, "LAK": 0.12, "r²SCAN": 0.15, "PBEsol": 0.09}, "shift_of_that_barrier_eV": {"HSE06": -0.15, "LAK": -0.06, "r²SCAN": -0.06, "PBEsol": -0.04}, "agreement_of_the_functionals": {"formation_energy": "opposite signs, with a spread of 0.72 eV, or 335% of its mean size", "shift_of_the_barrier": "the same sign in all, with a spread of 0.11 eV, or 142% of its mean size"}, "relaxed_structure": {"r²SCAN": {"bonds_angstrom": {"Cl375": {"Ti128": 2.45, "Ti129": 2.45, "Ti132": 2.5, "Hf159": 2.57, "Hf162": 2.63}}, "new_bonds_between_host_atoms_angstrom": {"Hf158–O357": 2.16, "O181–Zr191": 2.41, "O181–Hf230": 2.36, "Zr194–O357": 2.28, "Zr195–O357": 2.26}, "broken_bonds_angstrom": {"Ti128–O357": 3.86, "Ti129–O357": 4.73, "Ti132–O357": 4.94, "Hf159–O181": 4.43, "Hf162–O357": 3.86}, "largest_move_of_a_host_atom_angstrom": {"within 5 Å": 2.87, "beyond": 0.22}, "near_atoms_angstrom": {"Cl375": [0.0, 0.0, 0.0], "Ti128": [-1.61, -0.93, -1.59], "Ti129": [0.04, 1.85, -1.61], "Ti132": [1.67, -1.06, -1.54], "Hf159": [-0.26, -2.1, 1.45], "Hf162": [2.09, 0.77, 1.39], "O357": [-1.46, -0.47, 2.23], "O172": [1.2, -0.95, 2.24], "O364": [1.45, 2.47, -0.09], "O176": [0.57, 1.68, 2.31], "O147": [-1.55, 2.53, -0.14], "O359": [-2.99, 0.09, -0.3], "N112": [1.58, 0.81, -2.56], "N108": [-1.47, 0.85, -2.62], "N111": [0.04, -1.78, -2.58], "O360": [1.39, -2.84, -0.02], "O150": [3.23, -0.19, -0.06]}}}, "other_minima_without_the_electronic_search": {"r²SCAN": [{"eV_higher": 0.27, "bonded_to": "three Hf and two Ti"}, {"eV_higher": 0.61, "bonded_to": "three Hf and two Ti"}]}, "electrons": {"HSE06": {"oxide_edges_nearest_the_defect_in_the_clean_stack_eV": {"valence": -5.24, "conduction": 0.32}, "those_edges_as_the_layer_of_defects_shifts_them_eV": {"valence": -5.32, "conduction": 0.24}, "peaks_that_it_adds_in_that_gap": "none found", "bader_electrons_gained_by_the_electrode": 0.5, "bader_charges": {"Cl375": -0.83, "Ti128": 1.65, "Ti129": 1.67, "Ti132": 1.64, "Hf159": 2.68, "Hf162": 2.69}, "their_changes_from_the_clean_stack": {"Ti128": -0.1, "Ti129": -0.12, "Ti132": -0.15, "Hf159": -0.04, "Hf162": -0.03}, "shift_of_the_oxide's_bands_eV_by_distance_from_that_interface": {"4 Å": -0.09, "7 Å": -0.1, "9 Å": -0.08, "12 Å": -0.05, "15 Å": -0.02}}, "LAK": {"oxide_edges_nearest_the_defect_in_the_clean_stack_eV": {"valence": -4.46, "conduction": 0.12}, "those_edges_as_the_layer_of_defects_shifts_them_eV": {"valence": -4.48, "conduction": 0.09}, "peaks_that_it_adds_in_that_gap": "none found", "bader_electrons_gained_by_the_electrode": 0.46, "bader_charges": {"Cl375": -0.84, "Ti128": 1.68, "Ti129": 1.7, "Ti132": 1.67, "Hf159": 2.69, "Hf162": 2.7}, "their_changes_from_the_clean_stack": {"Ti128": -0.08, "Ti129": -0.1, "Ti132": -0.14, "Hf159": -0.04, "Hf162": -0.03}, "spin_on_the_near_atoms_muB": 0.0, "shift_of_the_oxide's_bands_eV_by_distance_from_that_interface": {"4 Å": -0.03, "7 Å": -0.04, "9 Å": -0.02, "12 Å": -0.01, "15 Å": 0.0}}, "r²SCAN": {"oxide_edges_nearest_the_defect_in_the_clean_stack_eV": {"valence": -4.3, "conduction": 0.15}, "those_edges_as_the_layer_of_defects_shifts_them_eV": {"valence": -4.33, "conduction": 0.12}, "peaks_that_it_adds_in_that_gap": "none found", "bader_electrons_gained_by_the_electrode": 0.46, "bader_charges": {"Cl375": -0.82, "Ti128": 1.63, "Ti129": 1.65, "Ti132": 1.61, "Hf159": 2.63, "Hf162": 2.65}, "their_changes_from_the_clean_stack": {"Ti128": -0.09, "Ti129": -0.11, "Ti132": -0.14, "Hf159": -0.04, "Hf162": -0.03}, "spin_on_the_near_atoms_muB": 0.0, "shift_of_the_oxide's_bands_eV_by_distance_from_that_interface": {"4 Å": -0.03, "7 Å": -0.04, "9 Å": -0.02, "12 Å": -0.02, "15 Å": 0.0}}, "PBEsol": {"oxide_edges_nearest_the_defect_in_the_clean_stack_eV": {"valence": -3.78, "conduction": 0.09}, "those_edges_as_the_layer_of_defects_shifts_them_eV": {"valence": -3.79, "conduction": 0.08}, "peaks_that_it_adds_in_that_gap": "none found", "bader_electrons_gained_by_the_electrode": 0.42, "bader_charges": {"Cl375": -0.79, "Ti128": 1.55, "Ti129": 1.56, "Ti132": 1.54, "Hf159": 2.52, "Hf162": 2.53}, "their_changes_from_the_clean_stack": {"Ti128": -0.08, "Ti129": -0.1, "Ti132": -0.13, "Hf159": -0.04, "Hf162": -0.03}, "spin_on_the_near_atoms_muB": 0.0, "shift_of_the_oxide's_bands_eV_by_distance_from_that_interface": {"4 Å": -0.02, "7 Å": -0.03, "9 Å": -0.01, "12 Å": -0.01, "15 Å": 0.0}}}, "run_times": ["survey of an interstitial's places with the learned potential PET-MAD (375 atoms): 281 s on 16 vCPUs (Intel Xeon).", "search of the defect's forms with the learned potential PET-MAD (375 atoms): 655 s on 16 vCPUs (AMD EPYC).", "relaxation with r²SCAN, 4 runs (374 to 375 atoms): 123 to 1,375 s each on 32 vCPUs (AMD EPYC, AMD EPYC 9755).", "single point with r²SCAN, 3 runs (374 to 375 atoms): 703 to 2,775 s each on 32 vCPUs (AMD EPYC, AMD EPYC 9755).", "relaxations with a learned potential, and not DFT (375 atoms): 14 s on one shared H100.", "single point with r²SCAN (375 atoms): 28 s on one H100.", "single point with HSE06, 2 runs (374 atoms): 148 to 2,319 s each on one H200.", "single point with HSE06 (375 atoms): 145 s on one H100.", "single point with LAK (374 atoms): 1,137 s on 32 vCPUs (AMD EPYC).", "single point with LAK (375 atoms): 78 s on one H100.", "single point with PBEsol (374 atoms): 508 s on 32 vCPUs (AMD EPYC).", "single point with PBEsol (375 atoms): 60 s on one H100."]}